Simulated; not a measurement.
{"formula": "BaCaGa4O8", "space_group": "Imm2", "property": "point defect", "of": {"defect": "Mg on Ga's site"}, "method": {"name": "r²SCAN supercell at one k-point, searched from several starting structures in PBEsol, relaxed in VASP, given its energies by single points in our DFT code, corrected for its size, and set against HSE06's band edges", "program": "VASP 6.6.1 for the supercells' structures, with our DFT code for their energies, our DFT code for the band edges and the permittivity, and pydefect 0.10.1 for the correction", "known_error": "Twenty-four acceptors' levels were 0.26 eV from measured ones on average, and mostly too deep, and localised holes were up to 0.8 eV too deep; formation energies were 0.5 eV off for Schottky and Frenkel pairs, nearly all in halides, and a like calculation of neutral oxygen vacancies was 0.8 eV off. All those tests but the oxygen vacancies' had VASP's energies for the supercells, and not our DFT code's. The cells weren't relaxed again in our DFT code, which would usually change the energies only slightly. A capture's relaxation and emission peak are more sensitive to that."}, "notes": ["Charges from +3 to −1 were calculated, in a supercell of 56 atoms whose images lie 9.7 Å apart. There, at one mean-value k-point, away from Γ, VASP relaxed 17 defect structures with PBEsol, and then, with r²SCAN, the best at each charge that the defect held. A relaxation stops, often at its first step in the second functional, once it is predicted to gain under 4 meV more in the first or 8 meV in the second, and that gain is counted. One that runs out of steps may have up to 50 meV left. The size correction (after Kumagai and Oba) uses a static permittivity of 10.9 to 11.9 by axis.", "The remaining notes are on the crystal's structure and ground state.", "The gap in r²SCAN is typically 20 to 30% too narrow, by our tests."], "caution": "Some of these results are doubtful; see the notes after them.", "structure": {"cell": {"a": 8.235, "b": 9.185, "c": 5.159}, "sites": [["Ba", "2a", 0, 0, 0], ["Ca", "2b", 0, 0.5, 0.4207], ["Ga", "8e", 0.2084, 0.3325, 0.9495], ["O", "4c", 0.1925, 0, 0.5633], ["O", "4d", 0, 0.3262, 0.0786], ["O", "8e", 0.2047, 0.3345, 0.5918]], "relaxed_in": "r²SCAN", "starting_structure": "a measured one from the Crystallography Open Database"}, "values": {"host_band_gap_eV": 4.93, "stable_charges": null, "transition_levels": [{"charges": "+2/+1", "above_valence_band_eV": null, "below_conduction_band_eV": null}, {"charges": "+1/0", "above_valence_band_eV": null, "below_conduction_band_eV": null}, {"charges": "0/-1", "above_valence_band_eV": 1.7, "below_conduction_band_eV": 3.22, "kind": "hole localised at the defect"}], "formation_energy_with_fermi_level_at_valence_band_top_eV": {"+2": 1.82, "+1": null, "0": 1.9, "-1": 3.6}, "formation_energy_with_fermi_level_in_mid_gap_eV": 1.14, "growth_for_these_energies": {"favours_the_defect": "most", "chemical_potentials_from_elements_at_0_K_eV": {"Mg": -4.85, "Ga": -3.82}, "in_equilibrium_with": ["O₂ gas at 1000 K and 1 bar", "solid BaGa₂O₄ (structure by analogy)", "solid CaO from the Materials Project", "solid MgO from the Materials Project"]}, "unpaired_electrons": {"+2": 1, "0": 1, "-1": 0}, "capture_of_a_carrier": {"charge_before": 0, "captures": "electron", "zero_phonon_line_eV": 3.22, "relaxation_energy_eV": 1.55, "mean_phonon_energy_meV": 47, "huang_rhys_factor": 33.2, "classical_barrier_to_nonradiative_capture_eV": 0.45, "emission_peak_if_radiative_eV": 1.67, "emission_width_at_300_K_eV": 0.75}}, "ground_state": {"method": "r²SCAN", "program": "our DFT code", "energy_above_hull_meV_per_atom": 0, "magnetic_order": "none"}, "notes_on_the_results": {"notes": ["Aligned by the mean electrostatic potential, HSE06's valence-band top lies 0.77 eV below r²SCAN's, and its conduction-band bottom 0.34 eV above r²SCAN's, whose gap is 3.81 eV with the supercell's settings. Unless it is said below, a deep level stays put while those edges move, so its depth changes by that edge's shift.", "The formation energies and levels are from single points in our DFT code with r²SCAN, at the same k-point, on the structures that VASP relaxed: the perfect cell's and the defect's at charges of +2, +1, 0 and −1, and also as the trapped hole distorts it. The elements' energies are our DFT code's too, as the chemical potentials are. The structures, the spins, the orbitals that decide which states count and the relaxation that follows a capture are VASP's. So are r²SCAN's own gap and band edges above, and the energy by which the perfect crystal traps a carrier, which therefore compares only roughly with the energies here.", "The level (+1/0) isn't given: a further electron may well be held like the one before it, but this method can't show how deeply. At the level (0/−1) the hole is localised on a pair of O that were 3.24 Å apart. Its energy is taken from the orbital that it empties, in the distorted cell with that orbital filled, since r²SCAN would spread it out, and moves with the valence-band top from r²SCAN to HSE06.", "At a charge of −1, it has 4 O at 1.92 Å, where Ga had 4 O at 1.84 Å. At a charge of +2, with one unpaired electron and 86% of the atoms' spin on two O, it has 4 O at 1.84 to 1.99 Å, where Ga had 4 O at 1.84 Å, and lies 0.4 Å off the site, and one O atom has moved 1.2 Å off its site, and two O have formed a bond of 1.57 Å. At a charge of 0 the defect has the localised hole. It is shared by two O, which close from 3.24 to 2.43 Å and hold 63% and 26% of its orbital.", "At a charge of 0 the defect can capture an electron from the conduction-band bottom, which frees 3.22 eV. The atoms then move, by 4.0 amu^½ Å in mass-weighted distance, and give 1.55 eV to phonons, so the emission peaks at 1.67 eV. Of that relaxation, 0.43 eV is the correction for the cell's size, mostly for the ions' polarisation beyond it. The motion and its forces are only those within the cell. By the forces that set off that motion, the phonons' mean energy is 47 meV, and so the Huang–Rhys factor is 33. That makes the band 0.63 eV wide at half its height in the cold, and 0.75 eV at 300 K. The two states' parabolas cross 0.45 eV up, which is the classical barrier to capture without light. Any error in HSE06's gap passes into these energies. Stiff modes rule the phonons' mean energy, so the Huang–Rhys factor is a lower bound. In our tests in GaN, this method's emission peaks were 0.15 to 0.9 eV too low.", "These further numbers aren't settled. A state at a charge of +1 isn't counted, since this method can't put a further, loosely held hole on the same footing as the trapped first one. If it is counted, then by r²SCAN's own states, at +2, +1, 0 and −1, without the trapped one, (+2/+1) lies 0.28 eV inside the valence band, and (+1/0) lies 0.89 eV above the valence-band top.", "There is only a bound on the energy at a charge of +1, so the levels on either side aren't settled. By this method a hole also traps itself in the perfect crystal, by 1.00 eV, so no more than the rest of its depth binds it to the defect.", "These numbers aren't settled, and are only for information. The charges that came out stable are +2, 0 and −1. With the Fermi level at the valence-band top, the formation energy came out at 6.59 eV or less at a charge of +1. A bound isn't a run's energy, but that of the next charge with a weakly bound carrier added. Counted from the valence-band top, the runs put the level (+2/0) at 0.04 eV.", "O₂ is taken as no richer than at 1000 K and 1 bar, and all else is at 0 K. With the Fermi level less than 1.32 eV below the conduction-band bottom its energy is below zero, so it would form until it had pushed the Fermi level back.", "Only the nearest neighbours are listed, so longer bonds may be left out. HSE06 often makes so wide a gap too narrow, by a few tenths of an eV or, in the widest, by over 2 eV, so levels may lie further from one edge or both than is given, and one just inside the true gap may be missed. The edges' error also passes into the formation energies of charged states, and of those with a shallow or localised carrier."]}, "run_times": {"this_property": ["Our DFT code, r²SCAN single point (14 atoms, 45 k-points): 12 s on 4 vCPUs (Intel Xeon).", "Our DFT code, HSE06 single point with band energies (14 atoms, 32 k-points, bands at 1 k-point): 92 s on 16 vCPUs (Intel Xeon).", "Our DFT code, r²SCAN single point with band energies (14 atoms, 144 k-points, bands at 4 k-points): 12 s on 4 vCPUs (AMD EPYC).", "Our DFT code, r²SCAN DFPT Γ-point phonons, permittivity and Born charges with their ground state (14 atoms, 45 k-points, further k-points of its own for the field's response): 32 s on 16 vCPUs (AMD EPYC).", "pydefect, finite-size charge corrections, 27 runs: 2 to 4 s each on 4 vCPUs, summing to 64 s.", "Our DFT code, r²SCAN single point, 6 runs (56 atoms, 1 k-point): from 30 s (charged cell) to 51 s (spin-polarised) on 4 vCPUs (Intel Xeon), summing to 4.2 min.", "Our DFT code, r²SCAN single point with band energies (14 atoms, 144 k-points, bands at 14 k-points): 47 s on 4 vCPUs (Intel Xeon).", "Its runs, timed or not, include those on the perfect crystal, and any on an element, but not those behind its hull of competing phases."]}}